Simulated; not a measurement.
{"formula": "CoS2", "space_group": "Pa-3", "property": "relaxed structure and ground state", "method": {"name": "PBEsol", "program": "VASP 6.6.1", "in_general": "The crystal is relaxed with density functional theory in VASP, a plane-wave PAW code, using PBEsol, a GGA functional, with spin. DFT starts from a learned potential's guess (PET-MAD or PET-OMat) where that lies near the starting structure, and from the starting structure too where the guess goes far. A few collinear magnetic orders are tried wherever a moment survives, and the relaxation keeps the starting symmetry unless such an order lowers it. All this is at 0 K, for perfectly ordered crystals, without zero-point energy, spin–orbit coupling, a Hubbard U or long-range dispersion forces. VASP gives the energies, forces and stresses, and our own optimiser moves the atoms and the cell, with the stress corrected for the finite cutoff.", "caveats": ["The ground state's runs didn't search the filling of the open d or f shell, so a state of lower energy, perhaps with a gap, may have been missed."]}, "structure": {"cell": {"a": 5.403}, "sites": [["Co", "4a", 0, 0, 0], ["S", "8c", 0.3833, 0.3833, 0.3833]], "relaxed_in": "PBEsol", "starting_structure": "a measured one from the Crystallography Open Database", "before_relaxation": {"space_group": "Pa-3", "cell": {"a": 5.538}, "sites": [["Co", "4a", 0, 0, 0], ["S", "8c", 0.3899, 0.3899, 0.3899]]}}, "values": {"volume_Å3_per_atom": 13.14, "density_g_per_cm3": 5.18, "formation_energy_eV_per_atom": -0.508, "band_gap_eV": 0.0, "magnetic_order": "ferromagnetic", "net_spin_moment_μB_per_formula_unit": 0.89, "largest_atomic_spin_moment_μB": 0.76}, "measured": ["Measured at an unlisted temperature: a = 5.538 Å (Nowack et al., Acta Crystallographica B, 1991; COD 9007682). The relaxed volume is 7.1% smaller. In the measured cell, the relaxed fractional coordinates put every atom within 0.07 Å of its measured place. One S atom's nearest S in the measured crystal lies at 2.11 Å, and in the relaxed one those two lie 2.18 Å apart. Either the calculation or the measurement may be at fault, since published coordinates are often much less sure than the cell."], "notes_on_the_results": {"notes": ["Relaxed CoS₂: space group Pa-3, 12 atoms in the primitive cell, 13.14 Å³ per atom, 5.18 g/cm³", "Neighbours: Co has 6 S at 2.25 Å [CoS₆ octahedron, angles 86 to 94°]. S has 1 S at 2.18 Å and 3 Co at 2.25 Å. The shortest Co–Co distance is 3.82 Å.", "Formation energy: −0.508 eV per atom, from ferromagnetic hcp Co (space group P6_3/mmc) and orthorhombic S₈ (space group Fddd).", "Magnetism: ferromagnetic, with a net moment of 0.89 μB per formula unit (μ₀M = 0.265 T). The moments within atomic spheres, whose radii are about 0.4 of each atom's shortest bond and so grow with it, are Co 0.76, S 0.04 μB.", "This is the lowest state found from 12 collinear starts. On the structure relaxed from parallel spins, rougher runs with fewer k-points give the states these energies in meV per Co, by the share of Co–Co pairs that are opposed: parallel, 0; 1/3 at 3.82 Å (0.4 μB on Co), +11.1; no moments, +13.7. With each relaxed and with the full k-points, the best other state lies 11.1 meV per Co higher.", "Band gap (PBEsol): none, so it is a metal. The density of states at the Fermi level, averaged over about 0.1 eV, is 0.45 per eV per atom. Its spin polarisation is 28%, in favour of the majority spin."]}, "run_times": {"this_calculation": ["VASP, PBEsol single point, 10 runs (12 atoms): from 27 s (250 k-points, light settings) to 3.1 min (256 k-points, spin-polarised, light settings) on 16 vCPUs, summing to 14 min.", "VASP, PBEsol single point, 9 runs (24 atoms, spin-polarised): from 1.9 min (5×5×5 k-mesh, light settings) to 8.3 min (128 k-points, light settings) on 32 vCPUs, summing to 44 min.", "The learned potential PET-OMat, finite-difference Hessian to precondition DFT's relaxation, 5 runs: from 7 s (12 atoms) to 16 s (24 atoms) on 4 vCPUs (AMD EPYC), summing to 59 s.", "VASP, PBEsol relaxation, 2 runs (12 atoms, 128 k-points, 5 steps): 1.8 min and 4.7 min (spin-polarised) on 16 vCPUs (AMD EPYC).", "VASP, PBEsol relaxation, 3 runs (24 atoms, spin-polarised): from 12 min (64 k-points, 4 steps) to 38 min (216 k-points, 5 steps) on 32 vCPUs, summing to 86 min.", "VASP, PBEsol single point with band energies (12 atoms, 432 k-points, bands at 58 k-points, spin-polarised): 4.3 min on 16 vCPUs (AMD EPYC).", "Together these used 76 vCPU-hours."]}}